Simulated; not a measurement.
{"formula": "K2TeCl4", "space_group": "I4/mmm", "property": "relaxed structure and formation energy", "method": {"name": "r²SCAN+rVV10", "program": "dft"}, "notes": ["A learned potential took the relaxation's first steps, and DFT finished it. No distortion of lower symmetry was looked for, except any that an order of spins or orbitals brings, so the crystal may be unstable against one.", "The values with spin–orbit coupling rest on a further run, with no atom moved. All the others leave it out.", "The hull is built from a list of measured and predicted phases of these elements, in the same method. Most of those were relaxed by a learned potential and then loosely by DFT, which in a few left the potential's cell as it was.", "The formation energy is relative to bcc K, trigonal Te and Cl₂ molecules.", "Our list of phases has no other structure of this formula, so none was compared.", "The gap of a halide in r²SCAN+rVV10 is typically 25 to 35% too narrow, by our tests."], "values": {"formation_energy_eV_per_atom": -1.583, "energy_above_hull_meV_per_atom": 50, "cohesive_energy_eV_per_atom": 2.95, "band_gap_eV": 2.19, "gap_is_direct": false, "least_direct_gap_eV": 2.35, "density_g_per_cm3": 2.76, "volume_Å3_per_atom": 29.83, "magnetic_order": "none", "formation_energy_with_spin_orbit_eV_per_atom": -1.584, "band_gap_with_spin_orbit_eV": 2.21, "least_direct_gap_with_spin_orbit_eV": 2.35, "dimensions_of_bonding": 3, "is_polar": false, "nearest_neighbours_Å": {"Te–Cl": 2.61, "K–Cl": 3.24}, "neighbours": {"K": "8 Cl at 3.24 Å [KCl₈ cube]", "Te": "4 Cl at 2.61 Å [TeCl₄ square]", "Cl": "1 Te at 2.61 Å and 4 K at 3.24 Å"}, "shortest_distances_of_other_pairs_Å": {"K–K": 3.98}, "lowest_mixture_of_other_formulas": [{"formula": "K2TeCl6", "space_group": "P2_1/c", "share_of_atoms": 0.643, "formation_energy_eV_per_atom": -1.523, "structure_is_by_analogy": true}, {"formula": "KCl", "space_group": "Fm-3m", "share_of_atoms": 0.286, "formation_energy_eV_per_atom": -2.288, "structure_is_from": "the Materials Project"}, {"formula": "Te", "share_of_atoms": 0.071}], "energy_above_that_mixture_meV_per_atom": 50}, "structure": {"cell": {"a": 7.247, "c": 7.954}, "sites": [["K", "4d", 0, 0.5, 0.25], ["Te", "2a", 0, 0, 0], ["Cl", "8h", 0.2542, 0.2542, 0]], "relaxed_in": "r²SCAN+rVV10", "before_relaxation": {"source": "a calculated one from the Alexandria database", "space_group": "I4/mmm", "cell": {"a": 7.455, "c": 8.397}, "sites": [["K", "4d", 0, 0.5, 0.25], ["Te", "2a", 0, 0, 0], ["Cl", "8h", 0.2485, 0.2485, 0]]}}, "notes_on_the_results": {"notes": ["The relaxed crystal is itself among the listed phases, one from Alexandria.", "No moments survive from a start with parallel spins.", "The band gap is indirect, from the zone-boundary point k = (0, 0, 1) to a point near k = (0.55, 0, 0). The least direct gap lies at a point near k = (0.67, 0, 0). Here k is in the reciprocal axes of the conventional cell."], "on_the_method": {"known_error": "On compounds with a large volume per atom in our tests, it missed measured formation enthalpies by 0.06 eV per atom and volumes by 1.7% on average. Its competing phases and elements may have used any of our builds. Put on one zero, their energies agreed within 0.13 meV per atom in nine of ten, but about one magnetic run in fifty ended in another state."}}, "run_times": {"relaxation_and_ground_state": ["The learned potential PET-MAD, first guess at the structure, which DFT may not use (7 atoms): 11 s on 4 vCPUs (Intel Xeon).", "r²SCAN+rVV10 single point, 3 runs (7 atoms): from 5 s (3×3×3 k-mesh) to 9 s (45 k-points, spin-polarised) on 4 vCPUs, summing to 21 s.", "r²SCAN+rVV10 relaxation (7 atoms, 45 k-points, 4 steps): 20 s on 4 vCPUs (Intel Xeon Platinum 8259CL).", "r²SCAN+rVV10 single point with band energies, 3 runs (7 atoms, 75 k-points): from 7 s (bands at 36 k-points) to 13 s (bands at 17 k-points) on 4 vCPUs, summing to 28 s.", "r²SCAN+rVV10+SOC single point with band energies (7 atoms, 3×3×3 k-mesh, bands at 12 k-points): 8 s on 4 vCPUs (AMD EPYC 9R45).", "Together these used 5.9 vCPU-minutes."]}}